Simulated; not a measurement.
{"material": "amorphous Sn₇₃W₁₆In₁₁ oxide", "family": "amorphous oxide semiconductors", "design": {"base": "Sn", "second": "In", "second_percent": 11, "third": "W", "third_percent": 16, "fourth": null, "fourth_percent": 0}, "nominal_atomic_percent": {"In": 3.54, "O": 67.79, "Sn": 23.51, "W": 5.15}, "method": "One cell of this glass, which learned potentials quenched from the melt and DFT then relaxed. One cell's values scatter about the glass's. Springs kept the hot anions from pairing. So fast a quench leaves more disorder than a real glass has, and the composition may really crystallise or unmix. VASP then calculated the cells in r²SCAN+rVV10 at one k-point, without spin. A cell counts as relaxed if no force is over 0.15 eV/Å. A learned potential proposes how the ions follow a strain or a field, and directions in which it slides are pinned. That can leave one cell's modulus a fifth too high. The moduli are Voigt's averages, an upper bound. Neighbours are counted within 1.32 times the cation's usual distance to its three nearest anions, and their means are over the cations. The mean bond length averages each kind of bond's median. The formation energy is from the elements' crystals and molecules, whose runs had their own cutoff and k-meshes, with no correction. The electrons' responses are plain r²SCAN's. ε∞ is from our DFT code, by perturbation theory on a 3×3×3 mesh, with the cells as VASP had relaxed them. The ions' part of κ is VASP's, with Born charges from a finite field at one k-point. The spectrum is VASP's, of independent electrons on a 3×3×3 mesh, with the empty bands raised by HSE06's shift. Tauc's line is fitted where α is 30,000 to 200,000 per cm, and no gap is given where it ends well below the cells' lowest transitions. The index is at 633 nm, from our DFT code's ε∞, with that spectrum's dispersion.", "check_against_measurements": {"summary": "Against measurements on dense films and bulk glasses of oxides and oxynitrides, this method's mean error, and its root-mean-square error in a change, were: density 1% low and 5% (45 cases); Young's modulus 18% low and 21% (29 cases); index 1% high and 3% (34 cases); dielectric constant κ 3% low and 37% (76 cases); Tauc gap 13% low and 23% (31 cases, and 1 with no value). Over amorphous materials of all sorts, they were 1% high and 2% for 50 bond lengths, and 1% high and 13% for 53 coordination numbers. No formation energy or thermal conductivity was compared. Those cases had ε∞ from VASP's finite field at one k-point, so the index and κ with our DFT code's ε∞ haven't been compared with measurements.", "properties": {"density": {"bar": "met", "least_change_taken_as_resolved": "12%"}, "Young's modulus": {"bar": "missed, with an error in a change of 21% (23% among films), against a bar of 11% and 64% for predicting no change", "least_change_taken_as_resolved": "26%"}, "refractive index": {"bar": "missed, with an error in a change of 4.1% among films, against a bar of 3.5% and 19% for predicting no change", "least_change_taken_as_resolved": "7%"}, "dielectric constant κ": {"bar": "missed, with an error in a change of 37% (45% among films), against a bar of 15% and 90% for predicting no change", "least_change_taken_as_resolved": "57%"}, "mean bond length": {"bar": "missed, with an error in a change of 2.7% among films, against a bar of 2% and 22% for predicting no change", "least_change_taken_as_resolved": "4%"}, "mean coordination number": {"bar": "missed, with an error in a change of 13% (15% among films), against a bar of 10% and 69% for predicting no change", "least_change_taken_as_resolved": "17%"}}}, "atoms_in_the_cell": {"In": 2, "O": 67, "Sn": 23, "W": 6}, "density_g_per_cm3": 6.867, "youngs_modulus_gpa": 126.779, "mean_coordination": 5.903, "mean_bond_length_angstrom": 2.04, "formation_energy_ev_per_atom": -1.852, "static_dielectric_constant": 15.85, "refractive_index": 2.157, "tauc_gap_ev": 3.244, "bulk_modulus_gpa": 109.153, "shear_modulus_gpa": 48.521, "electronic_dielectric_constant": 4.43, "hse06_gap_between_levels_at_gamma_ev": 2.68, "failures": [], "structure_from_the_learned_potential": {"cubic_cell_side_angstrom": 10.778, "positions_angstrom": {"In": [[3.194, 5.278, 0.877], [9.309, 9.079, 7.718]], "O": [[0.195, 0.143, 6.145], [6.246, 1.638, 6.313], [6.339, 3.708, 3.379], [5.031, 7.124, 7.321], [2.261, 9.592, 6.635], [2.474, 4.429, 5.13], [4.211, 2.47, 4.351], [6.67, 9.38, 1.754], [1.614, 5.526, 9.948], [1.201, 3.078, 10.581], [7.203, 0.141, 4.293], [7.061, 4.678, 8.795], [9.205, 8.878, 1.41], [5.961, 6.41, 4.547], [8.609, 8.153, 3.982], [10.606, 6.034, 1.426], [1.831, 1.489, 2.956], [7.994, 7.427, 7.909], [8.722, 1.009, 2.059], [10.343, 8.133, 6.212], [5.191, 9.951, 10.392], [2.583, 1.435, 6.149], [7.999, 5.414, 6.405], [10.471, 4.951, 7.189], [2.434, 7.189, 5.432], [2.478, 8.982, 9.235], [2.615, 4.079, 7.69], [8.531, 9.283, 9.751], [6.405, 1.088, 1.417], [0.384, 0.666, 1.018], [4.678, 10.425, 5.169], [8.981, 1.122, 10.252], [5.17, 4.463, 6.712], [6.704, 8.872, 5.984], [4.626, 2.445, 8.064], [0.048, 3.409, 2.498], [8.203, 10.768, 6.939], [3.259, 3.363, 1.622], [8.327, 6.21, 10.404], [5.91, 7.259, 10.502], [8.437, 5.172, 3.756], [6.661, 1.731, 9.488], [9.926, 4.307, 9.588], [10.765, 5.651, 4.449], [6.223, 3.449, 0.64], [2.63, 0.955, 9.28], [9.873, 2.492, 4.867], [10.185, 10.458, 3.735], [5.304, 5.575, 1.858], [2.639, 7.251, 0.584], [4.268, 1.367, 0.445], [2.693, 6.917, 8.19], [2.861, 10.303, 1.102], [0.002, 10.279, 8.759], [0.742, 8.665, 0.335], [0.326, 2.13, 7.79], [2.205, 9.732, 3.877], [7.628, 6.599, 1.997], [4.471, 5.002, 9.951], [8.596, 3.419, 0.933], [5.015, 10.231, 7.741], [2.715, 6.035, 2.863], [8.454, 3.042, 7.035], [10.678, 7.289, 8.973], [4.252, 8.699, 2.2], [4.553, 0.649, 2.79], [0.727, 7.808, 3.323]], "Sn": [[10.464, 4.197, 0.756], [0.624, 9.218, 5.027], [3.701, 8.671, 7.618], [4.041, 5.463, 8.101], [5.021, 2.622, 2.234], [7.611, 8.07, 0.278], [8.335, 9.892, 2.974], [9.539, 1.44, 6.6], [2.229, 1.534, 0.753], [6.399, 5.323, 10.627], [3.134, 0.71, 4.289], [9.432, 4.402, 5.443], [2.128, 8.653, 2.016], [10.555, 1.521, 2.945], [3.723, 3.08, 6.201], [0.865, 3.896, 8.629], [6.802, 6.968, 6.345], [9.622, 6.831, 2.92], [6.576, 3.015, 7.793], [1.517, 0.405, 7.71], [10.125, 10.153, 10.674], [4.698, 0.829, 9.26], [8.955, 5.735, 8.478]], "W": [[1.853, 5.917, 4.406], [6.598, 5.501, 3.148], [4.902, 10.178, 1.394], [1.512, 7.47, 9.763], [7.718, 1.926, 0.447], [6.318, 10.653, 5.842]]}}, "structure_relaxed_by_dft": {"cubic_cell_side_angstrom": 10.748, "positions_angstrom": {"In": [[3.187, 5.239, 0.87], [9.259, 9.064, 7.701]], "O": [[0.199, 0.145, 6.124], [6.196, 1.657, 6.292], [6.347, 3.673, 3.396], [5.038, 7.11, 7.304], [2.261, 9.579, 6.592], [2.484, 4.413, 5.1], [4.202, 2.465, 4.339], [6.65, 9.337, 1.758], [1.603, 5.502, 9.912], [1.203, 3.063, 10.544], [7.166, 0.174, 4.274], [7.057, 4.667, 8.783], [9.18, 8.837, 1.43], [5.922, 6.382, 4.539], [8.56, 8.118, 3.994], [10.585, 6.034, 1.408], [1.821, 1.481, 2.949], [7.957, 7.417, 7.889], [8.68, 1.033, 2.054], [10.309, 8.112, 6.205], [5.209, 9.92, 10.355], [2.582, 1.436, 6.154], [7.982, 5.403, 6.393], [10.456, 4.943, 7.154], [2.488, 7.185, 5.424], [2.467, 8.975, 9.182], [2.619, 4.083, 7.654], [8.472, 9.281, 9.736], [6.371, 1.076, 1.414], [0.382, 0.652, 1.029], [4.648, 10.375, 5.158], [8.984, 1.143, 10.232], [5.18, 4.455, 6.689], [6.705, 8.857, 5.935], [4.611, 2.457, 8.067], [0.023, 3.409, 2.477], [8.168, 0.009, 6.914], [3.259, 3.335, 1.625], [8.312, 6.214, 10.374], [5.867, 7.22, 10.466], [8.42, 5.169, 3.752], [6.66, 1.734, 9.467], [9.894, 4.288, 9.539], [0.004, 5.637, 4.451], [6.19, 3.426, 0.675], [2.634, 0.955, 9.263], [9.86, 2.488, 4.842], [10.131, 10.429, 3.731], [5.257, 5.555, 1.867], [2.656, 7.221, 0.547], [4.25, 1.333, 0.454], [2.686, 6.893, 8.165], [2.858, 10.25, 1.089], [10.743, 10.244, 8.738], [0.744, 8.633, 0.338], [0.327, 2.123, 7.775], [2.187, 9.704, 3.863], [7.594, 6.563, 1.979], [4.47, 4.962, 9.924], [8.553, 3.467, 0.894], [5.019, 10.201, 7.711], [2.694, 6.043, 2.836], [8.423, 3.031, 6.995], [10.633, 7.264, 8.938], [4.246, 8.656, 2.217], [4.527, 0.624, 2.8], [0.722, 7.775, 3.328]], "Sn": [[10.441, 4.204, 0.732], [0.604, 9.196, 5.006], [3.691, 8.643, 7.565], [4.052, 5.452, 8.084], [5.013, 2.596, 2.262], [7.56, 8.052, 0.283], [8.287, 9.856, 2.983], [9.521, 1.443, 6.573], [2.216, 1.516, 0.736], [6.395, 5.294, 10.616], [3.109, 0.701, 4.296], [9.41, 4.399, 5.424], [2.154, 8.586, 2.023], [10.523, 1.522, 2.938], [3.724, 3.074, 6.187], [0.872, 3.891, 8.59], [6.796, 6.959, 6.304], [9.587, 6.818, 2.905], [6.561, 3.02, 7.773], [1.513, 0.395, 7.705], [10.089, 10.114, 10.651], [4.713, 0.829, 9.235], [8.939, 5.739, 8.458]], "W": [[1.863, 5.918, 4.404], [6.568, 5.472, 3.138], [4.877, 10.158, 1.387], [1.504, 7.454, 9.727], [7.714, 1.925, 0.47], [6.286, 10.633, 5.833]]}}, "run_times": ["r²SCAN response to a field in our DFT code, 4 runs (98 to 102 atoms): 29 to 39 s each on one H100."]}